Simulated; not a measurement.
{"formula": "Na2YInBr6", "space_group": "R3", "property": "Bader charges", "method": {"name": "r²SCAN+rVV10, with Bader's analysis of the density", "program": "our DFT code", "known_error": "In our tests on over 100 crystals, our DFT code's and VASP's mean charges of an element differed by 0.01 e in the median, and by about 0.3 e at most, in perchlorates, where our DFT code's match a calculation with all the electrons."}, "notes": ["A Bader charge is not an oxidation state: in a salt it's usually smaller, and in an alloy it also counts how the atoms share the space.", "Our own script averages the atoms' charges, and gives any maximum of the density on a bond between two like atoms of a non-metal or metalloid to those atoms.", "The remaining notes are on the crystal's structure and ground state.", "The gap of a halide in r²SCAN+rVV10 is typically 25 to 35% too narrow, by our tests."], "values": {"mean_charges_e": {"Na": 0.88, "Y": 2.1, "In": 0.76, "Br": -0.77}, "mean_basin_volumes_Å3": {"Na": 9.6, "Y": 14.9, "In": 31.8, "Br": 41.9}}, "structure": {"cell": {"a": 7.413, "c": 20.262}, "sites": [["Na", "3a", 0, 0, 0], ["Na", "3a", 0, 0, 0.4826], ["Y", "3a", 0, 0, 0.6745], ["In", "3a", 0, 0, 0.1949], ["Br", "9b", 0.006, 0.3237, 0.7468], ["Br", "9b", 0.0177, 0.6154, 0.2529]], "relaxed_in": "r²SCAN+rVV10", "starting_structure": "a calculated one from the Alexandria database"}, "ground_state": {"method": "r²SCAN+rVV10", "program": "our DFT code", "energy_above_hull_meV_per_atom": 32, "magnetic_order": "none"}, "run_times": {"this_property": ["Our DFT code, r²SCAN+rVV10 single point with Bader charges (10 atoms, 5×5×5 k-mesh): 25 s on 4 vCPUs (AMD EPYC)."]}}